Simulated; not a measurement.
{"formula": "K2S2", "space_group": "P6_3/mmc", "property": "spin–orbit splittings at the band edges", "method": {"name": "r²SCAN with spin–orbit coupling", "program": "dft", "known_error": "In our tests on 11 semiconductors with no atom heavier than tellurium, r²SCAN's split-off energies were typically 5% under the measured ones (in Carrier and Wei, arXiv:cond-mat/0403409), while its gaps are usually too narrow, and its spin splittings have had only one test against measurement (Sakano et al., arXiv:1205.3005)."}, "notes": ["The bands, and so the gap, were made self-consistent with spin–orbit coupling, with no atom moved.", "The crystal has an inversion, which with time reversal keeps every level twofold, so no band's spins are split.", "The remaining notes are on the crystal's structure and ground state.", "The gap in r²SCAN+rVV10 is typically 20 to 30% too narrow, by our tests."], "values": {"r²SCAN_gap_without_the_coupling_eV": 1.96, "r²SCAN_gap_with_the_coupling_eV": 1.93, "valence_top_at": "Γ", "conduction_bottom_at": "Γ", "valence_spin_splitting_meV": 0, "valence_spin_splitting_coefficient_α_eV_Å": 0, "conduction_spin_splitting_meV": 0, "conduction_spin_splitting_coefficient_α_eV_Å": 0}, "structure": {"cell": {"a": 5.039, "c": 10.597}, "sites": [["K", "2a", 0, 0, 0], ["K", "2c", "1/3", "2/3", 0.25], ["S", "4f", "1/3", "2/3", 0.6488]], "relaxed_in": "r²SCAN+rVV10", "starting_structure": "a calculated one from the Alexandria database"}, "ground_state": {"method": "r²SCAN+rVV10", "program": "dft", "energy_above_hull_meV_per_atom": 8, "magnetic_order": "none"}, "notes_on_the_results": {"notes": ["Without the coupling, neither edge is a threefold level that lies clear of the other bands, so no split-off energy is given.", "The remaining notes are on the crystal's structure and ground state.", "The crystal lies 8 meV per atom above another structure of this formula, one from the Materials Project in space group P-62m."]}, "run_times": {"this_property": ["r²SCAN single point, 2 runs (8 atoms): 7 s (75 k-points) and 9 s (256 k-points) on 4 vCPUs (Intel Xeon).", "r²SCAN single point with band energies, 2 runs (8 atoms, 75 k-points): 6 s (bands at 3 k-points) and 8 s (bands at 36 k-points) on 4 vCPUs (Intel Xeon).", "r²SCAN+SOC single point with band energies (8 atoms, 75 k-points, with a search for the band edges over many further k-points): 5 s on 16 vCPUs (Intel Xeon).", "Together these used 3.3 vCPU-minutes."]}}